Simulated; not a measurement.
{"formula": "Mo17O47", "space_group": "P1", "property": "band gap", "method": {"name": "HSE06, without phonons or spin–orbit coupling", "program": "dft", "known_error": "In our tests HSE06 left no gap in two magnets that are measured to have one of about 1 eV or more."}, "notes": ["The calculation keeps the crystal's symmetry, so it could miss a gap that needs orbitals or charges to order, or atoms to pair.", "Spin–orbit coupling, which is left out, can open a gap in a partly filled 4d or 5d shell.", "An atomic sphere holds only a third to three quarters of a 4d or 5d ion's spin.", "The remaining notes are on the crystal's structure and ground state.", "r²SCAN+U can choose the wrong magnetic order, or give one to a crystal that really has none."], "caution": "Some of these results are doubtful; see the notes after them.", "structure": {"cell": {"a": 3.861, "b": 12.322, "c": 18.798, "alpha": 77.41, "beta": 90, "gamma": 90.04}, "sites": [["Mo", "1a", 0, 0, 0], ["Mo", "1a", 0.0071, 0.2537, 0.3223], ["Mo", "1a", 0.0075, 0.6899, 0.391], ["Mo", "1a", 0.0544, 0.1649, 0.1445], ["Mo", "1a", 0.0599, 0.7785, 0.5689], ["Mo", "1a", 0.06, 0.7301, 0.0728], ["Mo", "1a", 0.0898, 0.2123, 0.6415], ["Mo", "1a", 0.1092, 0.861, 0.2069], ["Mo", "1a", 0.1019, 0.1891, 0.8173], ["Mo", "1a", 0.1294, 0.4758, 0.8559], ["Mo", "1a", 0.117, 0.5483, 0.2325], ["Mo", "1a", 0.1219, 0.3952, 0.4808], ["Mo", "1a", 0.9844, 0.468, 0.05], ["Mo", "1a", 0.9785, 0.7475, 0.9013], ["Mo", "1a", 0.9831, 0.0827, 0.5075], ["Mo", "1a", 0.9867, 0.4743, 0.6626], ["Mo", "1a", 0.9872, 0.9393, 0.715], ["O", "1a", 0.0372, 0.1361, 0.408], ["O", "1a", 0.0408, 0.3328, 0.1049], ["O", "1a", 0.0446, 0.1083, 0.0481], ["O", "1a", 0.0395, 0.6419, 0.9949], ["O", "1a", 0.0409, 0.8332, 0.6642], ["O", "1a", 0.0386, 0.6094, 0.6072], ["O", "1a", 0.0402, 0.8661, 0.8071], ["O", "1a", 0.0416, 0.0622, 0.6183], ["O", "1a", 0.0476, 0.1893, 0.2482], ["O", "1a", 0.0468, 0.2967, 0.7177], ["O", "1a", 0.0411, 0.9375, 0.5192], ["O", "1a", 0.06, 0.6271, 0.8536], ["O", "1a", 0.0489, 0.4391, 0.9611], ["O", "1a", 0.0488, 0.8438, 0.9758], ["O", "1a", 0.0566, 0.0064, 0.1945], ["O", "1a", 0.0501, 0.0736, 0.9013], ["O", "1a", 0.0526, 0.5041, 0.7508], ["O", "1a", 0.0547, 0.7128, 0.1823], ["O", "1a", 0.0479, 0.7535, 0.4657], ["O", "1a", 0.0505, 0.3997, 0.2557], ["O", "1a", 0.0527, 0.8073, 0.3065], ["O", "1a", 0.0547, 0.098, 0.7384], ["O", "1a", 0.0628, 0.3555, 0.397], ["O", "1a", 0.0529, 0.2311, 0.5317], ["O", "1a", 0.0536, 0.5616, 0.1225], ["O", "1a", 0.0596, 0.5875, 0.3164], ["O", "1a", 0.0534, 0.8843, 0.0947], ["O", "1a", 0.0605, 0.3805, 0.5908], ["O", "1a", 0.0553, 0.5431, 0.4578], ["O", "1a", 0.0619, 0.3073, 0.8554], ["O", "1a", 0.5365, 0.4806, 0.0492], ["O", "1a", 0.5343, 0.7595, 0.8967], ["O", "1a", 0.5335, 0.0889, 0.5096], ["O", "1a", 0.5388, 0.4609, 0.6636], ["O", "1a", 0.5386, 0.9533, 0.7115], ["O", "1a", 0.5463, 0.2591, 0.328], ["O", "1a", 0.545, 0.992, 0.998], ["O", "1a", 0.5503, 0.1667, 0.143], ["O", "1a", 0.5474, 0.6839, 0.3856], ["O", "1a", 0.549, 0.7765, 0.57], ["O", "1a", 0.5563, 0.1819, 0.8135], ["O", "1a", 0.5623, 0.8549, 0.2054], ["O", "1a", 0.5496, 0.7293, 0.0732], ["O", "1a", 0.5506, 0.2127, 0.6401], ["O", "1a", 0.5723, 0.4625, 0.8564], ["O", "1a", 0.5658, 0.5522, 0.225], ["O", "1a", 0.57, 0.3905, 0.4884]], "relaxed_in": "r²SCAN+U (U = 2.7 eV on Mo)", "starting_structure": "a guess, made by putting other elements into another crystal's structure, and relaxing or resizing it with learned potentials"}, "values": {"band_gap_eV": 0.0, "sizes_of_the_largest_moments_within_atomic_spheres_μB": {"Mo": 0.87}}, "ground_state": {"method": "r²SCAN+U", "program": "dft", "energy_above_hull_meV_per_atom": 8, "band_gap_eV": 0.0, "magnetic_order": "ferrimagnetic", "kind_of_order_is_decided_in_this_method": false}, "notes_on_the_results": {"notes": ["Those differ slightly, which adds to the error of any difference between the runs, and can by itself fail a check.", "Neither spin has a gap at the Fermi level in HSE06.", "The remaining notes are on the crystal's structure and ground state.", "The magnetic order is undecided, since the lowest states are too close to rank with confidence.", "The ground state's Fermi level lies about 1.6 eV above a gap of about 0.3 eV, with 8 electrons between them for every 64 atoms.", "A U works against bonds between atoms of Mo or W, and favours moments in their place. In this crystal, atoms of Mo or W have moments, and their polyhedra share edges or faces. Not all such neighbours really bond. But if these do, their moments, their couplings and the gap may be false, and a form with shorter bonds may be more stable. An oxide may also seem much more stable than it is: of 36 with such moments, the U lowered the energy above the hull in 28, and by over 100 meV per atom in 11.", "The crystal comes out as a metal with its U, which suits insulators: a U favours moments, and an order of charges or orbitals that would open a gap can be missed."]}, "run_times": {"this_property": ["HSE06 single point with band energies, 2 runs (64 atoms, 6 k-points, bands at 8 k-points, spin-polarised): 4.9 to 5.8 min each on 32 vCPUs (Intel Xeon).", "PBEsol+U single point, 5 runs (64 atoms, 4 k-points, spin-polarised): 18 to 36 s each on 16 vCPUs (Intel Xeon), summing to 2.1 min.", "PBEsol+U search for the lowest filling of the orbitals (64 atoms, 4 k-points, spin-polarised, light settings): 3.4 min on 16 vCPUs (Intel Xeon).", "PBEsol+U single point, 2 runs (64 atoms, 4 k-points, spin-polarised): 59 s to 4.1 min each on 16 vCPUs.", "Together these used 8.6 vCPU-hours."]}}